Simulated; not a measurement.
{"formula": "YPtIn6", "space_group": "P4/mmm", "property": "relaxed structure and formation energy", "method": {"name": "r²SCAN", "program": "dft", "known_error": "On alloys and other crystals with few anions or none in our tests, it missed measured formation enthalpies by 0.05 eV per atom and volumes by 1.5% on average. Its competing phases and elements may have used any of our builds. Put on one zero, their energies agreed within 0.13 meV per atom in nine of ten, but about one magnetic run in fifty ended in another state."}, "notes": ["The values with spin–orbit coupling rest on a further run, with no atom moved. All the others leave it out.", "The hull is built from a list of measured and predicted phases of these elements, in the same method. Most of those were relaxed by a learned potential and then loosely by DFT, which in a few left the potential's cell as it was.", "In our tests the cohesive energies of 22 transition metals missed by 0.4 eV per atom on average, and a compound carries its elements' errors in proportion.", "The states at the Fermi level are averaged over about 0.1 eV.", "A label such as In1 counts that element's sites, in the structure's order.", "The formation energy is relative to hcp Y (ferromagnetic in r²SCAN, unlike the real metal; the moments lower that metal by about 40 meV per Y atom), fcc Pt and tetragonal In.", "Our list of phases has no other structure of this formula, so none was compared."], "structure": {"cell": {"a": 4.51, "c": 9.678}, "sites": [["Y", "1a", 0, 0, 0], ["Pt", "1b", 0, 0, 0.5], ["In", "2h", 0.5, 0.5, 0.1401], ["In", "4i", 0, 0.5, 0.3347]], "relaxed_in": "r²SCAN", "before_relaxation": {"source": "a guess, made by putting other elements into a known structure and scaling its cell", "space_group": "P4/mmm", "cell": {"a": 4.72, "c": 9.057}, "sites": [["Y", "1a", 0, 0, 0], ["Pt", "1b", 0, 0, 0.5], ["In", "2h", 0.5, 0.5, 0.1519], ["In", "4i", 0, 0.5, 0.3366]]}}, "values": {"formation_energy_eV_per_atom": -0.351, "energy_above_hull_meV_per_atom": 148, "cohesive_energy_eV_per_atom": 3.37, "band_gap_eV": 0.0, "states_at_fermi_level_per_eV_per_atom": 0.22, "unenhanced_sommerfeld_coefficient_mJ_per_K2_per_mol_of_atoms": 0.51, "density_g_per_cm3": 8.21, "volume_Å3_per_atom": 24.6, "magnetic_order": "none", "formation_energy_with_spin_orbit_eV_per_atom": -0.349, "band_gap_with_spin_orbit_eV": 0.0, "states_at_fermi_level_with_spin_orbit_per_eV_per_atom": 0.21, "dimensions_of_bonding": 3, "is_polar": false, "nearest_neighbours_Å": {"In–In": 2.71, "Pt–In": 2.76, "Y–In": 3.47}, "neighbours": {"Y": "16 In (8 at 3.47 and 8 at 3.95 Å)", "Pt": "8 In at 2.76 Å [cube]", "In1": "5 In (1 at 2.71 and 4 at 2.94 Å) and 4 Y at 3.47 Å", "In2": "2 Pt at 2.76 Å, 7 In (2 at 2.94, 4 at 3.19 and 1 at 3.20 Å) and 2 Y at 3.95 Å"}, "lowest_mixture_of_other_formulas": [{"formula": "YPt2In7", "space_group": "I4/mmm", "share_of_atoms": 0.625, "formation_energy_eV_per_atom": -0.588, "structure_is_by_analogy": true}, {"formula": "YIn3", "space_group": "Pm-3m", "share_of_atoms": 0.25, "formation_energy_eV_per_atom": -0.528, "structure_is_from": "the Materials Project"}, {"formula": "In", "share_of_atoms": 0.125}], "energy_above_that_mixture_meV_per_atom": 148}, "notes_on_the_results": {"notes": ["DFT reaches this structure both by itself and after a learned potential has taken the relaxation's first steps. No distortion of lower symmetry was looked for, except any that an order of spins or orbitals brings, so the crystal may be unstable against one.", "No lower state came from starting with parallel or opposed spins."]}, "run_times": {"relaxation_and_ground_state": ["The learned potential PET-MAD, first guess at the structure, which DFT may not use (8 atoms): 11 s on 4 vCPUs (AMD EPYC).", "r²SCAN single point, 12 runs: from 6 s (8 atoms, 256 k-points, light settings) to 29 s (16 atoms, 100 k-points, spin-polarised, light settings) on 4 vCPUs (AMD EPYC), summing to 2.8 min.", "r²SCAN single point (16 atoms, 128 k-points, spin-polarised, light settings): 13 s on 16 vCPUs (AMD EPYC).", "r²SCAN relaxation, 3 runs (8 atoms): from 11 s (64 k-points, 6 steps) to 13 s (196 k-points, 4 steps) on 4 vCPUs (AMD EPYC), summing to 35 s.", "r²SCAN single point with band energies (8 atoms, 216 k-points, bands at 115 k-points): 19 s on 4 vCPUs (AMD EPYC).", "r²SCAN single point with density of states (8 atoms, 147 k-points, 1,176-point k-mesh for the density of states): 15 s on 4 vCPUs (AMD EPYC).", "r²SCAN+SOC single point with density of states (8 atoms, 147 k-points, 1,176-point k-mesh for the density of states): 22 s on 16 vCPUs (AMD EPYC).", "Together these used 26 vCPU-minutes."]}}